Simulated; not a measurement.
{"formula": "GaV4S8", "space_group": "R3m", "property": "the elastic constants, and the bulk, shear and Young's moduli", "method": {"name": "small strains, starting from the crystal as relaxed in PBE+U (U = 2.4 eV on V)", "program": "our DFT code", "run_in": "PBE+U", "as_run": ["Our DFT code strained the relaxed crystal, in PBE+U."], "in_general": "The cell is strained slightly along each independent direction, its atoms are relaxed, and the elastic constants are read from the stresses, in the ground state's own method and magnetic order. The moduli are Hill's means for a dense polycrystal at 0 K. They say how a perfect crystal gives at first, and nothing of when it yields or breaks. Our DFT code, VASP or ABINIT gives the forces and stresses, and our own scripts fit the constants to them. Outside our DFT code they also relax the atoms, and they correct VASP's stress for its cutoff."}, "notes": ["Our DFT code strained the relaxed crystal, in PBE+U."], "caution": "Some of these results are doubtful; see the notes after them.", "values": {"bulk_modulus_in_GPa": null, "shear_modulus_in_GPa": null, "Young's_modulus_in_GPa": null}, "structure": {"cell": {"a": 7.058, "c": 17.166}, "sites": [["Ga", "3a", 0, 0, 0], ["V", "3a", 0, 0, 0.3889], ["V", "9b", 0.1833, 0.8167, 0.203], ["S", "3a", 0, 0, 0.135], ["S", "3a", 0, 0, 0.624], ["S", "9b", 0.1655, 0.8345, 0.4585], ["S", "9b", 0.1793, 0.8207, 0.955]], "relaxed_in": "PBE+U (U = 2.4 eV on V)", "starting_structure": "a measured one from the Crystallography Open Database"}, "notes_on_the_results": {"notes": ["Stiffness: no reliable result. The different strains' stresses disagree too much to give reliable elastic constants.", "A linear fit to the stresses all the same gives, in GPa, C₁₁ = 81.0, C₁₂ = 80.9, C₁₃ = 25.6, C₃₃ = 111, C₄₄ = 28.3, C₁₄ = 29.7 (atoms relaxed under strains of about 1%, x along a and y in the plane of a and b). By those the crystal would be mechanically unstable. These numbers may be far off, and don't count as results."]}, "run_times": {"this_calculation": ["Our DFT code, PBE+U relaxation in a fixed cell for the elastic constants, 5 runs (13 atoms, 6×6×6 k-mesh, spin-polarised): from 17 s (1 step) to 4.7 min (15 steps) on 16 vCPUs, summing to 15 min.", "Our DFT code, PBE+U single point for the elastic constants (13 atoms, 6×6×6 k-mesh, spin-polarised): 20 s on 4 vCPUs (AMD EPYC).", "Together these used 3.9 vCPU-hours."]}}